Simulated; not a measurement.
{"formula": "PuHfF7", "space_group": "P2_1", "property": "Bader charges", "method": {"name": "r²SCAN+U (U = 1 eV on Pu), with Bader's analysis of the density", "program": "our DFT code", "known_error": "In our tests on over 100 crystals, our DFT code's and VASP's mean charges of an element differed by 0.01 e in the median, and by about 0.3 e at most, in perchlorates, where our DFT code's match a calculation with all the electrons."}, "notes": ["A Bader charge is not an oxidation state: in a salt it's usually smaller, and in an alloy it also counts how the atoms share the space.", "Our own script averages the atoms' charges, and gives any maximum of the density on a bond between two like atoms of a non-metal or metalloid to those atoms.", "The values leave out spin–orbit coupling.", "The remaining notes are on the crystal's structure and ground state.", "With spin–orbit coupling a gap in r²SCAN+U is usually too narrow, so it needn't be nearer the real one than the gap without.", "r²SCAN+U can choose the wrong magnetic order, or give one to a crystal that really has none."], "caution": "The crystal's structure or ground state is in some doubt; see the notes after the results.", "values": {"mean_charges_e": {"Pu": 2.42, "Hf": 2.93, "F": -0.76}, "mean_basin_volumes_Å3": {"Pu": 17.8, "Hf": 9.8, "F": 16.2}}, "structure": {"cell": {"a": 6.241, "b": 5.831, "c": 8.479, "beta": 101.91}, "sites": [["Pu", "2a", 0.1651, 0, 0.1828], ["Hf", "2a", 0.3036, 0.9897, 0.7188], ["F", "2a", 0.0677, 0.3194, 0.0225], ["F", "2a", 0.0542, 0.2065, 0.7104], ["F", "2a", 0.1055, 0.7185, 0.7171], ["F", "2a", 0.2527, -0.0046, 0.4798], ["F", "2a", 0.356, 0.9811, 0.9612], ["F", "2a", 0.4523, 0.2641, 0.2793], ["F", "2a", 0.4714, 0.7404, 0.2595]], "relaxed_in": "r²SCAN+U (U = 1 eV on Pu)", "starting_structure": "a guess, made by putting other elements into another crystal's structure, and relaxing or resizing it with learned potentials"}, "ground_state": {"method": "r²SCAN+U", "program": "our DFT code", "energy_above_hull_meV_per_atom": 43, "magnetic_order": "ferromagnetic", "kind_of_order_is_decided_in_this_method": false}, "notes_on_the_results": {"notes": ["The basins leave out 7% of the cell, where the density is under 0.001 electrons per bohr³.", "The remaining notes are on the crystal's structure and ground state.", "The ground state's moments on plutonium are the spins alone, without the orbital moments that spin–orbit coupling brings. The real moments on plutonium, and their order, may be quite different, or they may vanish.", "The magnetic order is undecided, since the lowest states are too close to rank with confidence."]}, "run_times": {"this_property": ["Our DFT code, r²SCAN+U single point with Bader charges (18 atoms, 144 k-points, spin-polarised): 59 s on 16 vCPUs (AMD EPYC)."]}}